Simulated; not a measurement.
{"formula": "MgCdTe2", "space_group": "Amm2", "property": "infrared spectrum", "method": {"name": "r²SCAN+rVV10, from the harmonic vibrations at Γ and the Born charges, with the response to a field in r²SCAN", "program": "dft", "known_error": "In our tests of r²SCAN on 200 measured infrared and Raman lines of 41 crystals, half of the frequencies were within 1.6% and nine in ten within 7%, soft ones worst, but no intensity was compared with a measurement."}, "notes": ["By symmetry, the optical modes are 2A2, seen in Raman spectra alone; and 7A1 + 5B1 + 7B2, seen in both Raman and infrared spectra.", "Only a few kinds of bond are examined in naming a mode's motion, so it may also stretch others.", "The lines are at their harmonic, transverse frequencies. Stability away from Γ wasn't calculated. Intensities are areas, averaged over directions and for a mole of the formula as it's written. A relative one has the largest as 100, and is null where symmetry forbids the line. Brackets give the direction of the field that is absorbed. Only the main shares of the kinetic energy are given.", "The values leave out spin–orbit coupling.", "The remaining notes are on the crystal's structure and ground state.", "The gap in r²SCAN+rVV10 is typically 20 to 30% too narrow, by our tests.", "With spin–orbit coupling a gap in r²SCAN+rVV10 is usually too narrow, so it needn't be nearer the real one than the gap without."], "caution": "Some of these results are doubtful; see the notes after them.", "values": {"infrared_active_lines": 19, "strongest_line_cm-1": 229, "its_intensity_km_per_mol": 122, "total_intensity_km_per_mol": 615, "highest_polar_longitudinal_frequency_cm-1": 278, "lines": [{"frequency_cm-1": 23, "symmetry": "B2 (∥ b)", "relative_intensity": 0, "raman_active": true, "kinetic_energy": "Te 55%, Cd 41%"}, {"frequency_cm-1": 37, "symmetry": "B1 (∥ a)", "relative_intensity": 0, "raman_active": true, "kinetic_energy": "Te 78%"}, {"frequency_cm-1": 40, "symmetry": "A2", "relative_intensity": null, "raman_active": true, "kinetic_energy": "Te 51%, Cd 49%"}, {"frequency_cm-1": 54, "symmetry": "B2 (∥ b)", "relative_intensity": 5, "raman_active": true, "kinetic_energy": "Te 69%, Cd 26%"}, {"frequency_cm-1": 56, "symmetry": "A1 (∥ c)", "relative_intensity": 0, "raman_active": true, "kinetic_energy": "Te 66%, Cd 30%"}, {"frequency_cm-1": 65, "symmetry": "B1 (∥ a)", "relative_intensity": 2, "raman_active": true, "kinetic_energy": "Te 78%, Cd 17%"}, {"frequency_cm-1": 103, "symmetry": "A1 (∥ c)", "relative_intensity": 0, "raman_active": true, "kinetic_energy": "Te 62%, Cd 34%"}, {"frequency_cm-1": 110, "symmetry": "B2 (∥ b)", "relative_intensity": 12, "raman_active": true, "kinetic_energy": "Te 86%", "motion": "stretches Cd–Te"}, {"frequency_cm-1": 117, "symmetry": "A1 (∥ c)", "relative_intensity": 0, "raman_active": true, "kinetic_energy": "Te 75%, Cd 19%", "motion": "stretches Cd–Te"}, {"frequency_cm-1": 122, "symmetry": "B2 (∥ b)", "relative_intensity": 15, "raman_active": true, "kinetic_energy": "Cd 52%, Te 46%", "motion": "stretches Cd–Te"}, {"frequency_cm-1": 128, "symmetry": "A1 (∥ c)", "relative_intensity": 8, "raman_active": true, "kinetic_energy": "Te 69%, Cd 27%", "motion": "stretches Cd–Te"}, {"frequency_cm-1": 140, "symmetry": "A2", "relative_intensity": null, "raman_active": true, "kinetic_energy": "Cd 51%, Te 49%", "motion": "stretches Cd–Te"}, {"frequency_cm-1": 141, "symmetry": "B1 (∥ a)", "relative_intensity": 71, "raman_active": true, "kinetic_energy": "Te 53%, Cd 46%", "motion": "stretches Cd–Te"}, {"frequency_cm-1": 146, "symmetry": "A1 (∥ c)", "relative_intensity": 16, "raman_active": true, "kinetic_energy": "Cd 56%, Te 44%", "motion": "stretches Cd–Te"}, {"frequency_cm-1": 148, "symmetry": "B2 (∥ b)", "relative_intensity": 40, "raman_active": true, "kinetic_energy": "Te 57%, Cd 41%", "motion": "stretches Cd–Te"}, {"frequency_cm-1": 210, "symmetry": "B2 (∥ b)", "relative_intensity": 1, "raman_active": true, "kinetic_energy": "Mg 88%", "motion": "stretches Mg–Te"}, {"frequency_cm-1": 229, "symmetry": "A1 (∥ c)", "relative_intensity": 100, "raman_active": true, "kinetic_energy": "Mg 84%", "motion": "stretches Mg–Te"}, {"frequency_cm-1": 239, "symmetry": "B1 (∥ a)", "relative_intensity": 56, "raman_active": true, "kinetic_energy": "Mg 90%", "motion": "stretches Mg–Te"}, {"frequency_cm-1": 256, "symmetry": "B1 (∥ a)", "relative_intensity": 84, "raman_active": true, "kinetic_energy": "Mg 84%, Te 16%", "motion": "stretches Mg–Te"}, {"frequency_cm-1": 259, "symmetry": "B2 (∥ b)", "relative_intensity": 66, "raman_active": true, "kinetic_energy": "Mg 87%", "motion": "stretches Mg–Te"}, {"frequency_cm-1": 272, "symmetry": "A1 (∥ c)", "relative_intensity": 27, "raman_active": true, "kinetic_energy": "Mg 93%", "motion": "stretches Mg–Te"}]}, "structure": {"cell": {"a": 4.646, "b": 9.172, "c": 12.755}, "sites": [["Mg", "2a", 0, 0, 0], ["Mg", "2a", 0, 0, 0.2619], ["Cd", "4e", 0.5, 0.246, 0.5106], ["Te", "2b", 0.5, 0, 0.3804], ["Te", "2b", 0.5, 0, 0.8739], ["Te", "4d", 0, 0.2512, 0.1382]], "relaxed_in": "r²SCAN+rVV10", "starting_structure": "a calculated one from the Alexandria database"}, "ground_state": {"method": "r²SCAN+rVV10", "program": "dft", "energy_above_hull_meV_per_atom": 71, "magnetic_order": "none"}, "notes_on_the_results": {"notes": ["The second strongest line, at 256 cm⁻¹, is 84% as strong as the strongest, so a small error could make them change places.", "The Born charges, as means over directions and each element's atoms, are 1.64 for Mg, 2.01 for Cd and −1.83 for Te. A line's dipole needn't follow from the mean Born charges, since their principal values run from 1.03 to 2.23 for Mg, from 1.39 to 2.38 for Cd and from −2.23 to −1.10 for Te.", "The remaining notes are on the crystal's structure and ground state.", "Another structure of this formula, one from the Materials Project in space group R3m, lies 68 meV per atom below the crystal."]}, "run_times": {"this_property": ["r²SCAN+rVV10 finite-difference Γ-point phonons with their ground state (8 atoms, 54 k-points): 60 s on 16 vCPUs (AMD EPYC).", "r²SCAN DFPT permittivity and Born charges with their ground state (8 atoms, 54 k-points, further k-points of its own for the field's response): 40 s on 16 vCPUs (AMD EPYC).", "Together these used 27 vCPU-minutes."]}}